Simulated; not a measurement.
{"subject": "A step of wet etching: the Si–O bond of Si(CH₃)F₂–OSiH₃, attacked in water by OH⁻, with 3 further water molecules", "context": "The cluster is a free molecule that stands for one site of a low-k organosilicate, with no lattice to hold it. The etchant is met in TMAH, KOH and ammonia baths. Clusters and etchants are crossed systematically, so this needn't be a workable etch, and one step's rate isn't a film's etch rate.", "cluster_smiles": "C[Si:1](F)(F)[O:2][SiH3]", "etchant_smiles": "[OH-:3]", "numbered_atoms": "1 is the centre, 2 leaves it, and 3 or an atom like it attacks. Protons on N, O, S and halogens are free to move, so the names are of the starting forms.", "total_charge": -1, "method": {"search": "A learned potential (OrbMol-v2), with a correction for the solvent that we fitted to DFT, searched at random for the complexes, intermediates and saddles, with protons passing directly or by way of the other molecules. It kept only paths on which the named etchant breaks the named bond, though a water may bind the centre too, and which leave the cluster's other bonds whole. So an attack by another of the molecules, on another bond or on a capping group may be faster. Most of that search ran on a quicker network that we taught to copy the potential, which then refined the lowest. All structures are closed shells, so no path by way of radicals, or of the solid's own electrons and holes, was searched.", "structures_and_vibrations": "B3LYP-D4 in PySCF, in a C-PCM continuum of water with SMD's radii (but at least 2 Å for metals), then converged the lowest candidates, followed each saddle downhill to both its ends by relaxations in short steps, and gave the vibrations, by differences of its forces. Its basis is def2-SVP on H to F, and def2-TZVP on heavier atoms without the main groups' f functions, with diffuse functions on N, chalcogens and halogens. Every structure, vibration and energy here is from DFT or beyond. ", "energies": "Final energies are single points by PySCF, in the def2-TZVPD basis with density fitting, in SMD's continuum of water at 25 °C, with SMD18's radii for Br and I and at least 2 Å for each metal. Elements past Kr have def2's scalar-relativistic core potentials, and there is no other relativity, no spin–orbit coupling and no counterpoise correction. The second continuum is C-PCM, with 1.2 times the van der Waals radii (1.32 Å for H, and at least 2.4 Å for metals) and no surface tensions. The values in a vacuum are on the same structures. There most ions with two or more negative charges don't bind their last electrons, which only the basis holds in. CCSD(T) is a composite estimate of its basis limit in a vacuum, with ωB97M-V's solvation energy added: Hartree–Fock in quadruple zeta, MP2's correlation extrapolated from triple and quadruple zeta (both by PySCF), and Psi4's DLPNO-CCSD(T) less its local MP2 in triple zeta, with its normal cut-offs, but for a tight one on pairs and looser ones on triples. The bases are jun-cc-pV(n+d)Z for H, B to F and Al to Cl, cc-pwCVnZ for the d block, and aug-cc-pwCVnZ less its highest diffuse shell for the heavier p block, with core potentials from Cu on. The d block's outer cores and the heavier p block's d shells are correlated, and other cores are frozen. On 14 small reactions of ours, the local approximation was 0.014 eV (0.6% of their mean size) from canonical CCSD(T) on average, and at most 0.04 eV (3%), and bound every complex a little too weakly.", "charges_and_bond_orders": "Charges, Wiberg's bond orders (both in intrinsic atomic orbitals) and frontier levels are ωB97M-V's in SMD. Atoms are numbered by their lines in that point's own structure, and angles are in degrees.", "free_energies": "A free energy adds to each method's energy the zero-point and thermal terms of a rigid rotor and harmonic oscillator, with Grimme's free-rotor entropy for soft modes, at 1 mol/L. Each state is the lowest arrangement that was found for it, with no symmetry number or entropy of conformers, so values are for one bond. Changes of conformer and of hydrogen bonds, the moves of protons away from an intermediate's centre or within the reactants' and products' complexes, and a metal's uptake of water are all taken to be fast.", "barriers_and_rates": "The barrier is the largest rise in free energy along the path, from the separate reactants, their complex, or any intermediate that is reached before that rise's top. B3LYP-D4, with estimated thermal terms, judges which minima off the path are so reached. But where such a minimum seemed deep enough to raise the barrier, and its way in lay within about 30 kJ/mol of that top, ωB97M-V at 25 °C settles it for all methods. Every method's barrier is along the path that is lowest by ωB97M-V, which needn't be its own lowest. Rates are Eyring's, with no tunnelling or recrossing. The continuum is that of pure water at 25 °C at every temperature, which is a rough stand-in for a hot or concentrated bath, and its own entropy is counted in the energy. Bringing molecules together costs a gas's entropy here, so a barrier from the separate reactants probably grows too fast with temperature, by roughly 15 kJ/mol in 100 K, and these rates give no reliable activation energy."}, "known_errors": "These calculations missed their check against measurements, in every method. On 31 measured rates of molecules in water, ωB97M-V's barriers are 13 kJ/mol (17%) off on average, which is over a hundredfold in rate. It orders 49 of 53 clearly different pairs of molecules' rates rightly, but its differences are about as far off as the measured ones are large. Against 19 etch rates of Si, Ge and their compounds, each taken as one site's barrier, it's 27 kJ/mol (30%) off, and orders only 16 of 21 clear pairs rightly, so it doesn't predict selectivities. Its 22 activation energies are 30 kJ/mol (51%) too low on average. No molecule tested an oxidation, fluoride's attack on Si, or any bond of Si or Ge but Si–O, and nothing tested HfO₂, ZrO₂, a low-k film or any III–V compound but AlN. For Si–O bonds, ωB97M-V's barriers are 13 kJ/mol (19%) too high on average for four methylsiloxanes with H₃O⁺ and OH⁻, but 30 (30%) too low against six etch rates of silica. Water's own path also runs in such a bath, so a barrier above water's doesn't mean that this etchant slows the step. In our own tests, three new searches in place of the one, with an earlier and less thorough way of following them up, moved 102 barriers by 4 kJ/mol (6%) on average, 13 of them by over 10, and by at most 26. Converging and vibrating the structures again in a triple-zeta basis on every atom moved 21 smaller cases' barriers by 1.2 kJ/mol (1.4%) on average, and by at most 4. The forces leave out the grid's response. Adding it, on a finer grid, moved 34 structures' free energies by 0.3 kJ/mol on average (0.4% of a typical barrier), and by at most 3.", "separate_reactants": {"about": "The zero of every level is the cluster alone at 1 mol/L, and the etchant together with its waters at 1 mol/L, each in the continuum.", "cluster": {"centre": "Si2", "centre's_charge": 1.97, "centre's_neighbours": [{"atoms": "Si2–O5", "group": "O(Si), which leaves", "length_ang": 1.605, "bond_order": 0.78, "charge": -1.02, "hydrogen_bonds_accepted": 0}, {"atoms": "Si2–C1", "group": "CH₃", "length_ang": 1.823, "bond_order": 0.83, "charge": -0.95, "angle_from_the_leaving_atom": 114}, {"atoms": "Si2–F3", "group": "F", "length_ang": 1.613, "bond_order": 0.63, "charge": -0.58, "hydrogen_bonds_accepted": 0, "angle_from_the_leaving_atom": 108}, {"atoms": "Si2–F4", "group": "F", "length_ang": 1.613, "bond_order": 0.63, "charge": -0.58, "hydrogen_bonds_accepted": 0, "angle_from_the_leaving_atom": 108}], "highest_filled_eV": -11.465, "lowest_empty_eV": 0.799}, "etchant_with_its_waters": {"molecules": "OH⁻ + 3 H₂O", "highest_filled_eV": -9.85}}, "mechanism": "associative: the centre takes a new group, and the bond breaks afterwards", "lowest_path_found": [{"point": "the reactants' complex", "molecules": "Si₂CH₆OF₂ + OH⁻ + 3 H₂O", "free_energy_at_25_C_kJ_per_mol": {"ωB97M-V": 36.6, "PBE0-D3(BJ)": 38.1, "r²SCAN-D4": 34.0, "LC-ωPBE-D3(BJ)": 38.8, "CCSD(T)": 39.3, "ωB97M-V in C-PCM": 45.4}, "energy_without_thermal_terms_by_ωB97M-V_kJ_per_mol": -24.0, "centre": "Si2", "centre's_charge": 1.95, "centre's_neighbours": [{"atoms": "Si2–O5", "group": "O(Si), which leaves", "length_ang": 1.607, "bond_order": 0.78, "charge": -1.01, "hydrogen_bonds_accepted": 0}, {"atoms": "Si2–C1", "group": "CH₃", "length_ang": 1.822, "bond_order": 0.84, "charge": -0.95, "angle_from_the_leaving_atom": 114}, {"atoms": "Si2–F3", "group": "F", "length_ang": 1.614, "bond_order": 0.63, "charge": -0.57, "hydrogen_bonds_accepted": 0, "angle_from_the_leaving_atom": 108}, {"atoms": "Si2–F4", "group": "F", "length_ang": 1.613, "bond_order": 0.64, "charge": -0.58, "hydrogen_bonds_accepted": 0, "angle_from_the_leaving_atom": 108}]}, {"point": "saddle 1", "what": "Between the two ends of its descents, Si2–O7 forms and H17 moves from O7 to O8.", "unstable_mode_per_cm": "863i", "that_mode_mostly_changes": ["O8–H17", "O7–H17"], "free_energy_at_25_C_kJ_per_mol": {"ωB97M-V": 39.9, "PBE0-D3(BJ)": 41.8, "r²SCAN-D4": 32.7, "LC-ωPBE-D3(BJ)": 44.6, "CCSD(T)": 46.2, "ωB97M-V in C-PCM": 40.4}, "energy_without_thermal_terms_by_ωB97M-V_kJ_per_mol": -18.3, "centre": "Si2", "centre's_charge": 1.96, "centre's_neighbours": [{"atoms": "Si2–O5", "group": "O(Si), which leaves", "length_ang": 1.607, "bond_order": 0.77, "charge": -1.01, "hydrogen_bonds_accepted": 0}, {"atoms": "Si2–C1", "group": "CH₃", "length_ang": 1.826, "bond_order": 0.83, "charge": -0.95, "angle_from_the_leaving_atom": 118}, {"atoms": "Si2–F3", "group": "F", "length_ang": 1.62, "bond_order": 0.62, "charge": -0.59, "hydrogen_bonds_accepted": 0, "angle_from_the_leaving_atom": 105}, {"atoms": "Si2–F4", "group": "F", "length_ang": 1.611, "bond_order": 0.63, "charge": -0.58, "hydrogen_bonds_accepted": 0, "angle_from_the_leaving_atom": 110}, {"atoms": "Si2–O7", "group": "OH₂", "length_ang": 3.124, "bond_order": 0.04, "charge": -0.86, "hydrogen_bonds_accepted": 1, "angle_from_the_leaving_atom": 73}], "other_changing_bonds": [{"atoms": "O7–H17", "length_ang": 1.203, "bond_order": 0.45}, {"atoms": "O8–H17", "length_ang": 1.227, "bond_order": 0.42}]}, {"point": "intermediate 1", "what": "an adduct", "molecules": "Si₂CH₇O₂F₂⁻ + 3 H₂O", "free_energy_at_25_C_kJ_per_mol": {"ωB97M-V": -30.5, "PBE0-D3(BJ)": -20.2, "r²SCAN-D4": -25.8, "LC-ωPBE-D3(BJ)": -24.9, "CCSD(T)": -24.9, "ωB97M-V in C-PCM": -30.8}, "energy_without_thermal_terms_by_ωB97M-V_kJ_per_mol": -109.1, "centre": "Si2", "centre's_charge": 1.85, "centre's_neighbours": [{"atoms": "Si2–O5", "group": "O(Si), which leaves", "length_ang": 1.678, "bond_order": 0.67, "charge": -1.02, "hydrogen_bonds_accepted": 0}, {"atoms": "Si2–C1", "group": "CH₃", "length_ang": 1.87, "bond_order": 0.77, "charge": -0.93, "angle_from_the_leaving_atom": 120}, {"atoms": "Si2–F3", "group": "F", "length_ang": 1.779, "bond_order": 0.43, "charge": -0.64, "hydrogen_bonds_accepted": 1, "angle_from_the_leaving_atom": 89}, {"atoms": "Si2–F4", "group": "F", "length_ang": 1.741, "bond_order": 0.46, "charge": -0.66, "hydrogen_bonds_accepted": 0, "angle_from_the_leaving_atom": 91}, {"atoms": "Si2–O9", "group": "OH", "length_ang": 1.698, "bond_order": 0.68, "charge": -0.88, "hydrogen_bonds_accepted": 1, "angle_from_the_leaving_atom": 118}]}, {"point": "saddle 2", "what": "Between the two ends of its descents, Si2–O5 breaks.", "unstable_mode_per_cm": "67i", "that_mode_mostly_changes": ["Si2–O5"], "free_energy_at_25_C_kJ_per_mol": {"ωB97M-V": 20.6, "PBE0-D3(BJ)": 23.1, "r²SCAN-D4": 14.7, "LC-ωPBE-D3(BJ)": 28.9, "CCSD(T)": 25.0, "ωB97M-V in C-PCM": 15.5}, "energy_without_thermal_terms_by_ωB97M-V_kJ_per_mol": -56.4, "centre": "Si2", "centre's_charge": 1.92, "centre's_neighbours": [{"atoms": "Si2–O5", "group": "O(Si), which leaves", "length_ang": 2.686, "bond_order": 0.1, "charge": -1.04, "hydrogen_bonds_accepted": 2}, {"atoms": "Si2–C1", "group": "CH₃", "length_ang": 1.841, "bond_order": 0.81, "charge": -0.94, "angle_from_the_leaving_atom": 79}, {"atoms": "Si2–F3", "group": "F", "length_ang": 1.641, "bond_order": 0.58, "charge": -0.61, "hydrogen_bonds_accepted": 0, "angle_from_the_leaving_atom": 175}, {"atoms": "Si2–F4", "group": "F", "length_ang": 1.621, "bond_order": 0.61, "charge": -0.58, "hydrogen_bonds_accepted": 0, "angle_from_the_leaving_atom": 77}, {"atoms": "Si2–O7", "group": "OH", "length_ang": 1.619, "bond_order": 0.82, "charge": -0.93, "hydrogen_bonds_accepted": 0, "angle_from_the_leaving_atom": 82}]}, {"point": "the products' complex", "molecules": "SiCH₃OF₂⁻ + SiH₄O + 3 H₂O", "free_energy_at_25_C_kJ_per_mol": {"ωB97M-V": -15.4, "PBE0-D3(BJ)": -15.4, "r²SCAN-D4": -19.4, "LC-ωPBE-D3(BJ)": -10.4, "CCSD(T)": -15.1, "ωB97M-V in C-PCM": -18.4}, "energy_without_thermal_terms_by_ωB97M-V_kJ_per_mol": -87.2, "centre": "Si2", "centre's_charge": 1.91, "centre's_neighbours": [{"atoms": "Si2–O5", "group": "OH(Si), which leaves", "length_ang": 3.732, "bond_order": 0, "charge": -0.93, "hydrogen_bonds_accepted": 1}, {"atoms": "Si2–C1", "group": "CH₃", "length_ang": 1.841, "bond_order": 0.79, "charge": -0.96}, {"atoms": "Si2–F3", "group": "F", "length_ang": 1.633, "bond_order": 0.6, "charge": -0.6, "hydrogen_bonds_accepted": 0}, {"atoms": "Si2–F4", "group": "F", "length_ang": 1.633, "bond_order": 0.6, "charge": -0.6, "hydrogen_bonds_accepted": 0}, {"atoms": "Si2–O10", "group": "O", "length_ang": 1.577, "bond_order": 0.97, "charge": -1.04, "hydrogen_bonds_accepted": 3}], "imaginary_modes_counted_as_real_per_cm": ["38i"]}], "barrier": {"at_25_C_kJ_per_mol": {"ωB97M-V": 51.0, "PBE0-D3(BJ)": 43.3, "r²SCAN-D4": 40.5, "LC-ωPBE-D3(BJ)": 53.8, "CCSD(T)": 49.9, "ωB97M-V in C-PCM": 46.3}, "range_over_the_methods_kJ_per_mol": 13.3, "that_range_as_percent_of_ωB97M-V's_barrier": 26, "by_ωB97M-V_it_runs": "from intermediate 1 to saddle 2", "its_parts_by_ωB97M-V_kJ_per_mol": {"energy_in_a_vacuum": 32.3, "the_continuum": 20.5, "zero_point_energy": -3.4, "thermal_enthalpy": -2.9, "minus_T_times_entropy": 4.6}, "the_same_rise_by_the_structures'_B3LYP-D4_kJ_per_mol": 42.0}, "rates": [{"celsius": 25, "barrier_by_ωB97M-V_kJ_per_mol": 51.0, "log10_of_the_rate_per_second_with_1_mol_per_L_of_etchant": {"ωB97M-V": 3.9, "PBE0-D3(BJ)": 5.2, "r²SCAN-D4": 5.7, "LC-ωPBE-D3(BJ)": 3.4, "CCSD(T)": 4.0, "ωB97M-V in C-PCM": 4.7}}, {"celsius": 80, "barrier_by_ωB97M-V_kJ_per_mol": 51.7, "log10_of_the_rate_per_second_with_1_mol_per_L_of_etchant": {"ωB97M-V": 5.2, "PBE0-D3(BJ)": 5.1, "r²SCAN-D4": 6.4, "LC-ωPBE-D3(BJ)": 4.7, "CCSD(T)": 4.5, "ωB97M-V in C-PCM": 4.7}}], "net_reaction": {"about": "That bond's reaction with the neutral reagent, between separate molecules in the continuum with no explicit water, each at 1 mol/L but for water, which is pure. Against eight measured equilibria, ωB97M-V's net reactions are 28 kJ/mol (109%) too favourable for the four in which HF replaces a borate's OH, and 6 (47%) off on average for the rest.", "smiles": "C[Si](F)(F)O[SiH3] + O >> C[Si](O)(F)F + O[SiH3]", "free_energy_at_25_C_kJ_per_mol": {"ωB97M-V": 4.1, "PBE0-D3(BJ)": 4.6, "r²SCAN-D4": 3.5, "LC-ωPBE-D3(BJ)": 5.9, "CCSD(T)": 6.8, "ωB97M-V in C-PCM": 4.7}, "energy_without_thermal_terms_by_ωB97M-V_kJ_per_mol": 17.0}, "other_saddles_or_held_points": {"about": "These are the structures' own B3LYP-D4 energies, with no thermal terms, above the reactants' complex. None is on the paths above.", "list": [{"between": ["intermediate 1", "an adduct"], "is_a_saddle": true, "energy_kJ_per_mol": 8.5, "changing_bonds_ang": ["O–H 1.04", "O–H 1.29", "O–H 1.50", "O–H 1.15"]}, {"between": ["the reactants' complex", "an adduct"], "is_a_saddle": true, "energy_kJ_per_mol": 12.0, "changing_bonds_ang": ["Si–O 2.28"]}]}, "starts_in_the_search": 9431, "series": ["Si–OSiH₃, with F or CH₃ on the centre, in which what changes is the number of CH₃ groups on the centre", "Si(CH₃)F₂–OSiH₃ with each etchant"], "structures_ang": {"the separate cluster": ["C -0.012 0.998 1.955", "Si -0.721 0.014 0.593", "F -1.211 -1.431 1.115", "F -2.076 0.685 0.035", "O 0.274 -0.210 -0.646", "Si 0.730 -0.794 -2.125", "H 0.265 2.000 1.593", "H 0.892 0.505 2.346", "H -0.739 1.106 2.775", "H -0.249 -0.353 -3.145", "H 2.070 -0.247 -2.428", "H 0.777 -2.272 -2.069"], "the reactants' complex": ["C 1.677 -1.151 1.355", "Si 1.049 -1.420 -0.334", "F -0.412 -2.106 -0.324", "F 1.947 -2.510 -1.113", "O 0.978 -0.091 -1.234", "Si 0.651 0.684 -2.664", "O -1.843 -0.738 2.526", "O -1.566 1.244 0.849", "O 0.791 2.368 0.856", "O -2.520 -0.031 -1.229", "H 1.658 -2.090 1.929", "H 2.714 -0.782 1.312", "H 1.063 -0.401 1.875", "H -0.096 1.922 -2.364", "H -0.132 -0.206 -3.549", "H 1.945 1.017 -3.302", "H -0.955 -0.951 2.844", "H -1.713 0.043 1.885", "H -2.205 1.922 1.112", "H 1.347 1.779 0.326", "H -0.126 1.927 0.846", "H -2.104 -0.904 -1.172", "H -2.149 0.475 -0.430"], "saddle 1": ["C 1.760 0.206 0.838", "Si 1.717 0.905 -0.848", "F 3.144 1.614 -1.139", "F 1.681 -0.226 -1.996", "O 0.629 2.046 -1.161", "Si -0.947 2.545 -1.211", "O -1.090 -0.454 -0.667", "O -1.947 -0.328 1.602", "O -0.607 -2.601 2.188", "O 0.119 -2.783 -0.566", "H 0.800 -0.256 1.099", "H 1.977 1.008 1.560", "H 2.554 -0.553 0.913", "H -1.689 1.874 -2.299", "H -1.610 2.361 0.096", "H -0.885 3.998 -1.510", "H -1.535 -0.356 0.447", "H -0.331 -1.882 -0.665", "H -1.588 0.476 2.002", "H -0.263 -2.788 1.289", "H -1.841 -0.443 -1.275", "H -1.101 -1.744 2.059", "H 1.054 -2.618 -0.756"], "intermediate 1": ["C -1.821 -0.809 2.508", "Si -0.596 -0.275 1.201", "F -0.110 -1.965 0.935", "F -0.925 1.424 1.400", "O -1.067 -0.201 -0.408", "Si -1.615 1.014 -1.366", "O 2.126 0.014 -2.360", "O 2.166 1.781 -0.249", "O 1.024 0.080 1.566", "O 1.438 -2.480 -1.283", "H -2.494 -1.583 2.105", "H -2.432 0.020 2.892", "H -1.286 -1.266 3.357", "H -1.826 0.437 -2.718", "H -2.910 1.558 -0.885", "H -0.641 2.127 -1.484", "H 1.469 0.330 -2.998", "H 1.518 2.481 -0.420", "H 2.125 0.689 -1.636", "H 1.751 1.221 0.453", "H 1.591 -0.705 1.552", "H 1.650 -1.593 -1.652", "H 0.865 -2.298 -0.510"], "saddle 2": ["C -0.629 1.862 -1.452", "Si 1.160 1.525 -1.176", "F 1.909 2.879 -1.722", "F 1.810 0.461 -2.211", "O 0.064 -0.810 -0.425", "Si -0.068 -1.932 -1.571", "O 1.802 1.438 0.308", "O -0.513 -0.339 3.501", "O 1.574 -0.845 1.665", "O -1.937 -0.390 1.187", "H -1.182 1.801 -0.505", "H -0.764 2.870 -1.875", "H -1.063 1.127 -2.145", "H -1.019 -3.026 -1.188", "H -0.581 -1.393 -2.870", "H 1.227 -2.614 -1.886", "H 1.722 0.619 0.874", "H -0.789 -1.099 4.035", "H -1.112 -0.348 2.709", "H 0.947 -0.713 2.409", "H 0.973 -1.004 0.867", "H -1.187 -0.526 0.517", "H -2.343 0.458 0.954"], "the products' complex": ["C 0.857 2.594 1.240", "Si 0.321 2.132 -0.459", "F 1.576 2.403 -1.468", "F -0.741 3.260 -0.973", "O -0.712 -1.078 1.140", "Si 0.523 -1.436 2.171", "O -1.248 -2.753 -1.101", "O -2.562 -0.182 -1.828", "O 0.805 -1.203 -2.251", "O -0.254 0.679 -0.672", "H 0.015 2.505 1.944", "H 1.234 3.628 1.276", "H 1.659 1.920 1.583", "H 0.695 -0.384 3.208", "H 0.187 -2.718 2.836", "H 1.810 -1.578 1.440", "H -1.165 -2.324 -0.223", "H -1.759 0.245 -1.437", "H -2.367 -1.131 -1.706", "H 0.481 -0.454 -1.677", "H -0.495 -2.356 -1.595", "H -0.542 -0.342 0.454", "H 1.681 -1.426 -1.902"]}, "run_times": ["search by a learned potential (OrbMol-v2) plus a model of solvation, 3 runs (11 to 23 atoms): 91 to 1,711 s each on 16 vCPUs (AMD EPYC).", "convergence of saddles, with the descents to their ends, by B3LYP-D4 in C-PCM water, in PySCF, 4 runs (23 atoms): 373 to 605 s each on 8 vCPUs (AMD EPYC).", "relaxation of the lowest candidates by B3LYP-D4 in C-PCM water, in PySCF, 3 runs (23 atoms): 401 to 508 s each on 8 vCPUs (AMD EPYC, Intel Xeon).", "vibrations by B3LYP-D4 in C-PCM water, in PySCF, 5 runs (23 atoms): 419 to 667 s each on 16 vCPUs (AMD EPYC, Intel Xeon).", "def2-TZVPD single points in PySCF, in four functionals in SMD water, and in ωB97M-V also in C-PCM and a vacuum, 12 runs (3 to 23 atoms): 18 to 1,019 s each on 4 vCPUs (AMD EPYC, Intel Xeon).", "relaxation of the lowest candidates by B3LYP-D4 in C-PCM water, in PySCF, 5 runs (3 to 12 atoms): 17 to 420 s each on 4 vCPUs (AMD EPYC, Intel Xeon).", "vibrations by B3LYP-D4 in C-PCM water, in PySCF, 5 runs (3 to 12 atoms): 7 to 296 s each on 4 vCPUs (AMD EPYC).", "search by a learned potential (OrbMol-v2) plus a model of solvation, 3 runs (3 to 9 atoms): 10 to 171 s each on 4 vCPUs (AMD EPYC)."]}